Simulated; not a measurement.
{"formula": "Ac2AgIrO8", "space_group": "P-1", "property": "magnetic ground state among collinear orders", "method": {"name": "r²SCAN", "program": "dft", "known_error": "On oxides and halides that come out as metals without a U in our tests, it told rightly whether a magnet has a net moment or is an antiferromagnet in 25 of 44, and gave moments to 32 of 38 that have no magnetic order."}, "notes": ["The moments are spins alone, and a site's is that within a sphere whose radius is about 0.4 of its atom's shortest bond. That holds only a third to three quarters of a 4d or 5d ion's spin.", "A label such as O2 counts that element's sites, in the structure's order.", "The values with spin–orbit coupling rest on a further run, with no atom moved and the spins started along c. All the others leave it out.", "Without a U, r²SCAN can turn an insulating oxide or halide with moments into a metal.", "The magnetic orders were compared without spin–orbit coupling, which is strong on Ir, and can change which is lowest.", "r²SCAN can give a metal moments that are too large, or that the real one lacks, and can choose the wrong order."], "caution": "Some of these results are doubtful; see the notes after them.", "values": {"magnetic_order": "antiferromagnetic", "kind_of_order_is_decided_in_this_method": true, "net_moment_μB_per_formula_unit": 0.0, "site_moments_μB": {"Ir": [0.52, -0.52], "O2": [0.19, -0.19], "O4": [0.18, -0.18]}, "with_spin_orbit": {"sizes_of_spin_moments_μB": {"Ir": 0.47, "O": {"from": 0.01, "to": 0.18}}}, "without_it_on_the_same_k_points": {"sizes_of_spin_moments_μB": {"Ir": 0.52, "O": {"from": 0.0, "to": 0.19}}}, "list_of_orders": [{"order": "the ground state's order (spins opposed in all of the Ir–Ir pairs at 4.41 Å, none at 5.43 Å and all at 7.20 Å)", "energy_meV_per_magnetic_atom": -10.6}, {"order": "spins opposed in all of the Ir–Ir pairs at 4.41 Å, all at 5.43 Å and all at 7.20 Å", "energy_meV_per_magnetic_atom": -5.6}, {"order": "spins opposed in all of the Ir–Ir pairs at 4.41 Å, none at 5.43 Å and none at 7.20 Å", "energy_meV_per_magnetic_atom": -5.5}, {"order": "spins opposed in all of the Ir–Ir pairs at 4.41 Å, all at 5.43 Å and none at 7.20 Å", "energy_meV_per_magnetic_atom": -1.7}, {"order": "parallel spins", "energy_meV_per_magnetic_atom": 0}]}, "structure": {"cell": {"a": 4.404, "b": 5.428, "c": 7.209, "alpha": 84.51, "beta": 87.71, "gamma": 84.33}, "sites": [["Ag", "1a", 0, 0, 0], ["Ac", "2i", 0.3015, 0.485, 0.7546], ["Ir", "1b", 0, 0, 0.5], ["O", "2i", 0.2086, 0.0112, 0.7419], ["O", "2i", 0.2123, 0.2491, 0.3769], ["O", "2i", 0.2183, 0.6626, 0.0613], ["O", "2i", 0.2952, 0.7526, 0.4388]], "relaxed_in": "r²SCAN", "starting_structure": "a calculated one from the Alexandria database"}, "ground_state": {"method": "r²SCAN", "program": "dft", "energy_above_hull_meV_per_atom": 72}, "notes_on_the_results": {"notes": ["By their coarse meshes of k-points, the list's energies can be several meV off.", "Spins are opposed in all of the Ir–Ir pairs at 4.40 Å and in none at 5.43 Å. The spins form alternating (101) layers, 3.8 Å apart.", "This is the lowest state found from 12 collinear starts. The list's distances and energies, per Ir, are from rougher runs with fewer k-points, on the structure relaxed from parallel spins. With the two compared states relaxed and with the full k-points, this state lies 13.8 meV per Ir below parallel spins. The list leaves out further states, from +1.1 up."]}}